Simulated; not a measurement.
{"title": "Selective deposition: Ru(tmm)(CO)₃ [tricarbonyl(trimethylenemethane)ruthenium] on a layer of the inhibitor phenol on amorphous Si₃N₄ with 4.3 NH₂ and 4.3 NH per nm²", "layer": {"each_molecule_binds_by": "phenol → C₆H₅O* + H*", "molecules_in_the_full_cell": 2, "molecules_per_nm2": 1.7, "note": "The layer is taken as given here, whether or not it would form and last at a process's temperature."}, "notation": "A star marks what is bound to the surface, and an inhibitor's group is written as its formula in square brackets.", "series": [{"series": "Selective deposition: Ru(tmm)(CO)₃ [tricarbonyl(trimethylenemethane)ruthenium] on a layer of phenol on each surface", "what_changes": "the surface"}, {"series": "Selective deposition: each precursor on a layer of phenol on amorphous Si₃N₄ with 4.3 NH₂ and 4.3 NH per nm²", "what_changes": "the precursor"}, {"series": "Selective deposition: Ru(tmm)(CO)₃ [tricarbonyl(trimethylenemethane)ruthenium] on a layer of each inhibitor on amorphous Si₃N₄ with 4.3 NH₂ and 4.3 NH per nm²", "what_changes": "the inhibitor"}], "method": {"slab": "The slab was cut from a glass that learned NEP potentials quenched from the melt, and that r²SCAN+rVV10 relaxed to zero stress. Its lower part is held, and the cut bonds there are capped with H. The learned PET-MAD-S 1.6 annealed both the glass and the slab's top, and r²SCAN+rVV10 then chose among several forms. Learned potentials proposed the layer's packing. For this record DFT relaxed all but the 39 held atoms of the slab's 131 (Si₃₁C₁₂H₄₀N₄₆O₂), in a periodic cell of 10.73 by 10.87 Å at 87° (1.16 nm²) that is 27.5 Å high. Those atoms and that height are the full layer's.", "dft": "Plane-wave PAW DFT, with a cutoff of 540 eV (around which the plane waves fade out), the Γ point alone, Gaussian smearing of 0.01 eV and a dipole correction. Each gas is one molecule in a box, at the same cutoff. Structures were converged on r²SCAN+rVV10's own forces, to 0.05 eV/Å, or at worst 0.1, unless a doubt says otherwise, by our optimiser, in which a learned potential only chooses the next point. Each energy is then a single point with a search for lower electronic states, magnetic ones included. The values in HSE06-D3(BJ), optB88-vdW, rev-vdW-DF2 and ωB97M-V are such single points on r²SCAN+rVV10's structures, and not those methods' own minima or saddles.", "search": "The structures were proposed by the potential PET-MAD (PET-MAD-S 1.6, learned from r²SCAN without spin), with D3(BJ) added. For binding, the whole precursor was dropped on the layer from up to 32 starts, and the lowest were briefly annealed with the layer. A reaction's own start counts as bound too, unless the potential's way in to it has a hump that would hinder it. A lower start behind such a hump is noted, or listed as a reaction if it binds by over 1.8 eV. Each search's energies count from the lowest, in DFT, of a few forms of the layer alone, among them any lower one that it had itself made. These reactions were searched, unless a note says otherwise: the sort that is fastest on the clean face and up to two others, at the roomiest places that the layer leaves, and the likeliest of a few sorts of attack on the inhibitor. For each, the precursor was lowered into the layer from up to 32 starts, held with its bonds half made, and annealed. The lowest structures were climbed to saddles, or scanned along those bonds. Where the top was low, the precursor was also drawn back out by stages, to look for a higher point on its way in. DFT then converged the best path's top and its products, but didn't follow the path between them. A saddle has a negative curvature in DFT along the reacting bonds, and may have soft unstable motions besides. Where none was reached, the top is a structure that springs held, without the springs' energy, which can lie above or below the true saddle. Where the way in has a top too, the values are for the one whose free energy at 500 K is estimated to be higher, and each rate takes whichever is higher by its own method and temperature. A second learned potential also annealed some of the best structures, and its structure is used where DFT found that clearly lower. A lower pose or path, or another reaction altogether, may exist.", "warnings": "The optimiser's points go through the program's interface for dynamics, which can warn of a trajectory's energy whenever the search jumps to an unrelated structure. A real change of electronic state at a given structure shows against its single point, and is then listed as a doubt.", "states": "All of these are r²SCAN+rVV10's, unless a key names another method. An atom's number is its place in the cell, and a bonded neighbour is any atom within about 1.3 times the sum of the covalent radii, which at a saddle can be a mere contact. Energies count from the surface before the step, with any arriving gas far away. A slab's gap and edges are those of the whole thin slab at its k-points, surface states and underside included, so they aren't the material's own. The dipole is the whole cell's, and is positive where its positive end is on top. The room above a site is the mean distance to the inhibitors' nearest heavy atom from points 1.5, 3 and 4.5 Å above it, each counted up to 6 Å. Positions are those of the precursor and the atoms that hold it, with the vacuum along +z.", "rates": "Rates are by transition-state theory, from each named method's energies on r²SCAN+rVV10's structures, with a value for each temperature. The spread is the range of the methods' logarithms. rev-vdW-DF2 and optB88-vdW are close kin, so their agreement shows little. Gases are ideal, with their translation, rigid rotation, symmetry number and spin. Estimated vibrations come from a rule of ours, which turns a gas's rigid motions into soft vibrations and is fitted to calculated ones, so their prefactors are only typical ones. On 919 calculated states, most of them outside that fit, it misses the free energy's thermal part by 12% on average (about 13-fold in a rate at 280 °C), and by far more with bulky ligands, so it's shifted to match a like calculated state where there is one. For a bulky precursor that is bonded or reacting on an insulator's layer, that shift instead comes from fits of ours to how tightly its structure is held, made on about 4,000 calculated states. With each face left out in turn, they miss those states' thermal part by 5% on average (about threefold in a rate at 250 °C). They're less sure in the most crowded states, and at a top that is no saddle. Every site is taken to cover 0.2 nm², to match the calculated one, to ignore its neighbours and to trap each molecule that strikes it while it's empty. Desorption follows from that by detailed balance. “At once” marks a constant over kT/h, about 10¹³ s⁻¹, where this theory fails and no spread is given. A reaction's rate is how fast an unreacted site is converted for good, if that were its only reaction. A product can fall back until its by-product leaves, or until a further step uses it up, which is assumed to take a second. Only the time that a site spends unreacted is counted, so a rate can exceed that step's. The rate includes the wait for a molecule, so it can't exceed the collisions, and methods that all reach that limit may still differ on the barrier. Tunnelling, other conformers and a weakly bound molecule's free gliding are left out, so the spread isn't the whole error. These are single steps on an ideal face, and not rates of growth."}, "known_errors": ["This method's transition states missed our check against measurements: r²SCAN+rVV10 put 18 of 19, mostly of small molecules on silicon and metals, lower against the gas than experiments do, and was off by 0.38 eV on average (76% of their mean size, or 3.7 decades in a rate at 250 °C), and rev-vdW-DF2 by 0.30 eV (59%). A second check judged r²SCAN+rVV10's mean errors by pass marks that we fixed beforehand. Its measurements are mostly of small molecules, and its desorptions mostly of weakly bound ones, near 200 K. The 55 free-energy barriers to desorption from metals were 22% off, mostly too high, which passes, but is no better than guessing one value for all (rev-vdW-DF2 was 30% off, mostly too low, and misses). Without Au and Ag r²SCAN+rVV10's error is 32%, which would miss. The 31 on bare oxides and graphite were 18% off, which passes (rev-vdW-DF2 was 29% off, and misses). The 20 prefactors of desorption were 1.5 decades off, mostly too high, which only just passes, but is no better than guessing one value for all. The 16 free-energy barriers to a first reaction on metals were 26% off, mostly too low, which misses (rev-vdW-DF2 was 26% off, mostly too low, and misses). The 14 free-energy barriers to a layer's decomposition on metals were 51% off, mostly too high, which misses, and is no better than guessing one value for all (rev-vdW-DF2 was 50% off, and misses). The worst was four times too high, in a perfect layer that left its fragments no free site, and 3 more layers gave no value. The 10 chances that a precursor reacts at a collision were 4.2 decades off, too high in 8, which misses, and is no better than guessing one value for all (rev-vdW-DF2 was 4.0 decades off, too high in 8, and misses). About half of those references are our estimates from the dose that saturates a face, whereas the calculation is for its best site. The 12 chances that H₂ or CH₄ reacts at a collision with a metal were 1.6 decades off, too high in 12, which passes (rev-vdW-DF2 was 1.0 decades off, too high in 10, and passes). The 43 full layers' densities were 27% off, which misses. On metals the outcome was right for 42 of 43 molecules that react on heating, and 18 of 27 that leave whole, which misses. Another 5 of its slowest cases hadn't ended. No rate was checked for a precursor of Mo, Ru or Hf, on a native oxide, or for any precursor on a layer.", "The layer is one packing in a small periodic cell, on an ideal slab, and a missing molecule repeats in every cell. A real layer has a range of gaps, and boundaries and dirt, and can spread aside to make room. A co-reactant can also change it, as by hydrolysing a silane's remaining ligands. So these numbers don't say whether a real film grows. No barrier in a layer has been checked against a measurement.", "Forty cases on layers were searched again, from another seed and with twice the effort. In r²SCAN+rVV10, 76 bound states moved by 0.06 eV on average (5% of the binding), and three were lower by 0.2 to 0.9 eV. 126 reactions' tops moved by 0.15 eV (13% of their mean distance from the gas's level): 12 were lower by 0.2 to 1.3 eV, and 14 higher by 0.2 to 1.0. So the fastest rate at 250 °C moved over a hundredfold on 17 of 75 faces. Both searches share their potentials and their rules for sites, and can miss the same path.", "Outside the rates, energies are electronic ones, extrapolated to no smearing, with no zero-point, thermal or entropy terms and no spin–orbit coupling. They hold for this slab and coverage, and the slab's size wasn't varied for this case.", "These are calculated steps on ideal slabs, and no forecast of whether or where a film grows, even where the methods agree. A rule that we built on such steps called 22 of 50 published cases of selective deposition rightly (44%), where always saying “no selectivity” gets 25.", "The Si₃N₄ slab isn't in its lowest form. The values here count from the slab as it was prepared, unless they say otherwise."], "doubts": ["This is one patch of 1.2 nm² of one glass, whose sites differ from each other and from other patches'. Its top has tetrahedra that share an edge, which may be unusually reactive."], "on_the_full_layer": {"the_layer_alone": {"room_above_the_roomiest_site_Å": 4.4, "gap_eV": {"r²SCAN+rVV10": 3.66, "HSE06-D3(BJ)": 4.64}, "band_edges_from_the_vacuum_eV": {"r²SCAN+rVV10": {"highest_filled": -4.85, "lowest_empty": -1.19}, "HSE06-D3(BJ)": {"highest_filled": -5.48, "lowest_empty": -0.84}}, "dipole_e_Å": 0.3}, "binding": {"value": {"quantity": "adsorption energy of the whole precursor, which is negative where it binds", "eV": {"r²SCAN+rVV10": -0.76, "HSE06-D3(BJ)": -0.84, "optB88-vdW": -0.95, "rev-vdW-DF2": -0.64, "ωB97M-V": -0.84}, "agreement": "The slab's 5 methods with dispersion agree on the sign, and span 0.31 eV, or 41% of r²SCAN+rVV10's value."}, "held_by": "no bond or hydrogen bond, going by distances", "shortest_distances_Å": {"its H to an inhibitor's H": 2.11}, "height_of_its_Ru_above_the_undisturbed_layer's_highest_heavy_atom_Å": -0.7, "bader_charge_of_the_bound_molecule_e": -0.03}, "reactions": [{"sort": "loss of its CO to the gas", "equation": "Ru(tmm)(CO)₃ → Ru(tmm)(CO)₂* + CO", "outcome": "DFT converged a saddle. On the way in between the inhibitors, the potential found no hump that lay above both its own top of the reaction and a level 1.1 eV under the gas.", "doubts": ["Some of these results are doubtful; see the notes after them."], "values": [{"quantity": "energy of the saddle, from the layer and the gas apart", "eV": {"r²SCAN+rVV10": 1.04, "HSE06-D3(BJ)": 1.02, "optB88-vdW": 0.77, "rev-vdW-DF2": 1.13, "ωB97M-V": 0.86}, "agreement": "The slab's 5 methods with dispersion agree on the sign, and span 0.36 eV, or 35% of r²SCAN+rVV10's value."}, {"quantity": "barrier, from the bound precursor to the saddle", "eV": {"r²SCAN+rVV10": 1.8, "HSE06-D3(BJ)": 1.87, "optB88-vdW": 1.72, "rev-vdW-DF2": 1.77, "ωB97M-V": 1.7}, "agreement": "The slab's 5 methods with dispersion span 0.17 eV, or 9% of r²SCAN+rVV10's value."}, {"quantity": "that top less the same reaction's on the clean face, each from its own reactants apart, in its own cell and at its own best site, which needn't be the same one", "eV": {"r²SCAN+rVV10": 0.12, "HSE06-D3(BJ)": 0.18, "optB88-vdW": 0.06, "rev-vdW-DF2": 0.15, "ωB97M-V": 0.01}, "agreement": "The slab's 5 methods with dispersion agree on the sign, and span 0.17 eV, or 142% of r²SCAN+rVV10's value."}, {"quantity": "reaction energy with all the products on the surface, from the layer and the gas apart", "eV": {"r²SCAN+rVV10": 0.39, "HSE06-D3(BJ)": 0.23, "optB88-vdW": 0.15, "rev-vdW-DF2": 0.48, "ωB97M-V": 0.07}, "agreement": "The slab's 5 methods with dispersion agree on the sign, and span 0.41 eV, or 105% of r²SCAN+rVV10's value."}, {"quantity": "reaction energy with its last product in the gas, from the layer and the gas apart", "eV": {"r²SCAN+rVV10": 0.49, "HSE06-D3(BJ)": 0.35, "optB88-vdW": 0.28, "rev-vdW-DF2": 0.57, "ωB97M-V": 0.17}, "agreement": "The slab's 5 methods with dispersion agree on the sign, and span 0.40 eV, or 82% of r²SCAN+rVV10's value."}], "states": [{"state": "the reaction's top", "energy_eV": 1.04, "lengths_Å": {"Ru132–N103": 2.88, "Ru132–C143": 2.68}, "height_of_its_Ru_above_the_undisturbed_layer's_highest_heavy_atom_Å": -0.9, "bonded_neighbours_Å": {"N103": "H104 1.02, H105 1.02, Si71 1.74", "Ru132": "C147 1.88, C145 1.88, C134 2.07, C136 2.14, C135 2.25, C133 2.29", "C143": "O144 1.13"}, "bader_charges_e": {"N103": -1.57, "Ru132": 0.87, "C143": 1.12}, "gap_eV": {"r²SCAN+rVV10": 2.62, "HSE06-D3(BJ)": 3.65}, "dipole_e_Å": 0.01}, {"state": "the products on the surface", "energy_eV": 0.39, "lengths_Å": {"Ru132–N103": 2.35, "Ru132–C143": 6.45}, "height_of_its_Ru_above_the_undisturbed_layer's_highest_heavy_atom_Å": -1.5, "bonded_neighbours_Å": {"N103": "H104 1.02, H105 1.03, Si71 1.79, Ru132 2.35", "Ru132": "C145 1.87, C147 1.87, C134 2.07, C136 2.17, C133 2.25, C135 2.26, N103 2.35", "C143": "O144 1.13"}, "bader_charges_e": {"N103": -1.52, "Ru132": 0.88, "C143": 1.21}, "gap_eV": {"r²SCAN+rVV10": 3.67, "HSE06-D3(BJ)": 4.71}, "dipole_e_Å": -0.16}, {"state": "the surface without what leaves", "energy_eV": 0.49, "lengths_Å": {"Ru132–N103": 2.36}, "height_of_its_Ru_above_the_undisturbed_layer's_highest_heavy_atom_Å": -1.5, "bonded_neighbours_Å": {"N103": "H104 1.02, H105 1.03, Si71 1.79, Ru132 2.36", "Ru132": "C145 1.87, C147 1.87, C134 2.07, C136 2.17, C133 2.25, C135 2.26, N103 2.36"}, "bader_charges_e": {"N103": -1.52, "Ru132": 0.88}, "gap_eV": {"r²SCAN+rVV10": 3.68, "HSE06-D3(BJ)": 4.73}, "dipole_e_Å": -0.15}], "notes_on_the_results": {"doubts": ["Its saddle wasn't followed down to the reactants and the products."]}}, {"sort": "addition of the face's N–H to its tmm ligand and its Ru", "equation": "N–H* + Ru(tmm)(CO)₃ → N–Ru(CO)₃(tmm·H)*"}, {"sort": "an attack at a lone pair of the inhibitor's O", "equation": "[C₆H₅O]* + Ru(tmm)(CO)₃ → [C₆H₅O]Ru(tmm)(CO)₂* + CO", "outcome": "DFT converged a saddle, which in the learned potential leads from the whole precursor to the products. On the way in between the inhibitors, the potential found no hump that lay above both its own top of the reaction and a level 1.1 eV under the gas.", "doubts": ["Some of these results are doubtful; see the notes after them."], "values": [{"quantity": "energy of the saddle, from the layer and the gas apart", "eV": {"r²SCAN+rVV10": 1.2, "HSE06-D3(BJ)": 1.11, "optB88-vdW": 0.92, "rev-vdW-DF2": 1.31, "ωB97M-V": 0.98}, "agreement": "The slab's 5 methods with dispersion agree on the sign, and span 0.39 eV, or 32% of r²SCAN+rVV10's value."}, {"quantity": "barrier, from the bound precursor to the saddle", "eV": {"r²SCAN+rVV10": 1.96, "HSE06-D3(BJ)": 1.95, "optB88-vdW": 1.86, "rev-vdW-DF2": 1.95, "ωB97M-V": 1.83}, "agreement": "The slab's 5 methods with dispersion span 0.13 eV, or 7% of r²SCAN+rVV10's value."}, {"quantity": "reaction energy with all the products on the surface, from the layer and the gas apart", "eV": {"r²SCAN+rVV10": 1.01, "HSE06-D3(BJ)": 0.84, "optB88-vdW": 0.68, "rev-vdW-DF2": 1.07, "ωB97M-V": 0.62}, "agreement": "The slab's 5 methods with dispersion agree on the sign, and span 0.45 eV, or 45% of r²SCAN+rVV10's value."}, {"quantity": "reaction energy with its last product in the gas, from the layer and the gas apart", "eV": {"r²SCAN+rVV10": 1.2, "HSE06-D3(BJ)": 1.04, "optB88-vdW": 0.95, "rev-vdW-DF2": 1.25, "ωB97M-V": 0.82}, "agreement": "The slab's 5 methods with dispersion agree on the sign, and span 0.43 eV, or 36% of r²SCAN+rVV10's value."}], "states": [{"state": "the reaction's top", "energy_eV": 1.2, "lengths_Å": {"Ru132–O119": 3.52, "Ru132–C143": 2.95}, "height_of_its_Ru_above_the_undisturbed_layer's_highest_heavy_atom_Å": -1.3, "bonded_neighbours_Å": {"O119": "C120 1.35, Si69 1.63", "Ru132": "C147 1.87, C145 1.89, C134 2.06, C136 2.13, C135 2.24, C133 2.28", "C143": "O144 1.13"}, "bader_charges_e": {"O119": -1.48, "Ru132": 0.84, "C143": 1.14}, "gap_eV": {"r²SCAN+rVV10": 2.39, "HSE06-D3(BJ)": 3.44}, "dipole_e_Å": 0.11}, {"state": "the products on the surface", "energy_eV": 1.01, "lengths_Å": {"Ru132–O119": 2.62, "Ru132–C143": 5.96}, "height_of_its_Ru_above_the_undisturbed_layer's_highest_heavy_atom_Å": -1.3, "bonded_neighbours_Å": {"O119": "C120 1.38, Si69 1.67", "Ru132": "C147 1.88, C145 1.88, C134 2.07, C136 2.13, C133 2.28, C135 2.29", "C143": "O144 1.13"}, "bader_charges_e": {"O119": -1.44, "Ru132": 0.85, "C143": 1.21}, "gap_eV": {"r²SCAN+rVV10": 2.7, "HSE06-D3(BJ)": 3.77}, "dipole_e_Å": 0.09}, {"state": "the surface without what leaves", "energy_eV": 1.2, "lengths_Å": {"Ru132–O119": 2.6}, "height_of_its_Ru_above_the_undisturbed_layer's_highest_heavy_atom_Å": -1.2, "bonded_neighbours_Å": {"O119": "C120 1.38, Si69 1.68", "Ru132": "C147 1.88, C145 1.88, C134 2.07, C136 2.13, C133 2.28, C135 2.29"}, "bader_charges_e": {"O119": -1.44, "Ru132": 0.86}, "gap_eV": {"r²SCAN+rVV10": 2.71, "HSE06-D3(BJ)": 3.78}, "dipole_e_Å": 0.09}], "notes_on_the_results": {"doubts": ["Its product is a neutral RuC₆H₆O₂ with no bond to the face or the layer, which could desorb. That wasn't calculated, so its rate isn't that of anything's staying, and leaves out any escape before that product falls back."]}}], "not_searched": ["The clean face's reaction Ru(tmm)(CO)₃ → RuC₇H₆O₃(NH₂)*, with what it took from the face in brackets wasn't searched here."], "rates": {"celsius": [150, 250, 350], "gas_pressure_Pa": 10, "log10_collisions_with_a_site_per_second": [4.2, 4.2, 4.1], "the_whole_molecule": {"vibrations": "estimated", "entropy_of_adsorption_J_per_mol_K_at_250_C_and_1_bar": -184, "desorption": {"log10_prefactor_per_second_at_250_C": 17.6, "arrhenius_activation_energy_eV_at_250_C": {"r²SCAN+rVV10": 0.65, "rev-vdW-DF2": 0.53, "optB88-vdW": 0.84, "HSE06-D3(BJ)": 0.73, "ωB97M-V": 0.73}, "log10_rate_constant_per_second": {"r²SCAN+rVV10": [9.8, 11.3, 12.3], "rev-vdW-DF2": [11.2, 12.5, "at once"], "optB88-vdW": [7.6, 9.5, 10.8], "HSE06-D3(BJ)": [8.9, 10.5, 11.6], "ωB97M-V": [8.8, 10.5, 11.6], "spread": [3.6, 3.0, null]}}, "log10_share_of_sites_taken_if_it_did_not_react": {"r²SCAN+rVV10": [-5.6, -7.1, -8.2], "rev-vdW-DF2": [-7.0, -8.3, -9.1], "optB88-vdW": [-3.4, -5.3, -6.7], "HSE06-D3(BJ)": [-4.6, -6.4, -7.5], "ωB97M-V": [-4.6, -6.3, -7.5], "spread": [3.6, 3.0, 2.4]}}, "reactions": [{"equation": "Ru(tmm)(CO)₃ → Ru(tmm)(CO)₂* + CO", "vibrations": "estimated", "over_its_transition_state_from_the_bound_molecule": {"log10_prefactor_per_second_at_250_C": 12.7, "arrhenius_activation_energy_eV_at_250_C": {"r²SCAN+rVV10": 1.77, "rev-vdW-DF2": 1.75, "optB88-vdW": 1.69, "HSE06-D3(BJ)": 1.84, "ωB97M-V": 1.67}, "log10_rate_constant_per_second": {"r²SCAN+rVV10": [-8.4, -4.4, -1.6], "rev-vdW-DF2": [-8.1, -4.1, -1.4], "optB88-vdW": [-7.4, -3.6, -0.9], "HSE06-D3(BJ)": [-9.2, -5.0, -2.2], "ωB97M-V": [-7.2, -3.4, -0.8], "spread": [2.0, 1.6, 1.4]}}, "log10_reverse_rate_constant_per_second": {"r²SCAN+rVV10": [4.5, 6.0, 6.9], "rev-vdW-DF2": [4.5, 5.9, 6.9], "optB88-vdW": [4.8, 6.2, 7.2], "HSE06-D3(BJ)": [2.8, 4.6, 5.8], "ωB97M-V": [2.9, 4.6, 5.8], "spread": [2.0, 1.6, 1.4]}, "desorption_of_its_by_product": "at once", "log10_chance_that_a_colliding_molecule_reacts_before_it_leaves": {"r²SCAN+rVV10": [-18.2, -15.7, -13.9], "rev-vdW-DF2": [-19.3, -16.6, -14.7], "optB88-vdW": [-15.0, -13.1, -11.7], "HSE06-D3(BJ)": [-18.0, -15.5, -13.8], "ωB97M-V": [-16.1, -13.9, -12.5], "spread": [4.3, 3.5, 3.0]}, "log10_rate_per_site_per_second_if_it_were_the_only_reaction": {"r²SCAN+rVV10": [-14.0, -11.5, -9.8], "rev-vdW-DF2": [-15.1, -12.4, -10.5], "optB88-vdW": [-10.8, -8.9, -7.6], "HSE06-D3(BJ)": [-13.8, -11.4, -9.7], "ωB97M-V": [-11.8, -9.8, -8.3], "spread": [4.3, 3.5, 2.9]}}, {"equation": "N–H* + Ru(tmm)(CO)₃ → N–Ru(CO)₃(tmm·H)*"}, {"equation": "[C₆H₅O]* + Ru(tmm)(CO)₃ → [C₆H₅O]Ru(tmm)(CO)₂* + CO, where the inhibitor's group is in square brackets", "vibrations": "estimated", "over_its_transition_state_from_the_bound_molecule": {"log10_prefactor_per_second_at_250_C": 12.8, "log10_rate_constant_per_second": {"r²SCAN+rVV10": [-10.3, -5.9, -2.9], "rev-vdW-DF2": [-10.1, -5.8, -2.8], "optB88-vdW": [-9.1, -4.9, -2.1], "HSE06-D3(BJ)": [-10.2, -5.8, -2.8], "ωB97M-V": [-8.6, -4.6, -1.8], "spread": [1.7, 1.3, 1.1]}}, "log10_rate_per_site_per_second_if_it_were_the_only_reaction": {"r²SCAN+rVV10": [-15.9, -13.0, -11.0], "rev-vdW-DF2": [-17.1, -14.0, -11.9], "optB88-vdW": [-12.5, -10.3, -8.7], "HSE06-D3(BJ)": [-14.8, -12.2, -10.3], "ωB97M-V": [-13.3, -10.9, -9.3], "spread": [4.6, 3.7, 3.2]}}]}}, "on_the_layer_with_one_molecule_missing": {"the_layer_alone": {"room_above_the_roomiest_site_Å": 5.8, "gap_eV": {"r²SCAN+rVV10": 3.77, "HSE06-D3(BJ)": 4.59}, "band_edges_from_the_vacuum_eV": {"r²SCAN+rVV10": {"highest_filled": -4.79, "lowest_empty": -1.01}, "HSE06-D3(BJ)": {"highest_filled": -5.41, "lowest_empty": -0.82}}, "dipole_e_Å": 0.35}, "binding": {"value": {"quantity": "adsorption energy of the whole precursor, which is negative where it binds", "eV": {"r²SCAN+rVV10": -0.74, "HSE06-D3(BJ)": -0.83, "optB88-vdW": -0.93, "rev-vdW-DF2": -0.65, "ωB97M-V": -0.82}, "agreement": "The slab's 5 methods with dispersion agree on the sign, and span 0.28 eV, or 38% of r²SCAN+rVV10's value."}, "held_by": "no bond or hydrogen bond, going by distances", "shortest_distances_Å": {"its C to the face's H": 2.48}, "height_of_its_Ru_above_the_undisturbed_layer's_highest_heavy_atom_Å": -1.1, "bader_charge_of_the_bound_molecule_e": -0.01}, "reactions": [{"sort": "loss of its CO to the gas", "equation": "Ru(tmm)(CO)₃ → Ru(tmm)(CO)₂* + CO"}, {"sort": "addition of the face's N–H to its tmm ligand and its Ru", "equation": "N–H* + Ru(tmm)(CO)₃ → N–Ru(CO)₃(tmm·H)*"}, {"sort": "an attack at a lone pair of the inhibitor's O", "equation": "[C₆H₅O]* + Ru(tmm)(CO)₃ → [C₆H₅O]Ru(tmm)(CO)₂* + CO", "outcome": "DFT converged a saddle, which in the learned potential leads from the whole precursor to the products. On the way in between the inhibitors, the potential found no hump that lay above both its own top of the reaction and a level 1.1 eV under the gas.", "values": [{"quantity": "energy of the saddle, from the layer and the gas apart", "eV": {"r²SCAN+rVV10": 1.31, "HSE06-D3(BJ)": 1.17, "optB88-vdW": 1.0, "rev-vdW-DF2": 1.36, "ωB97M-V": 0.98}, "agreement": "The slab's 5 methods with dispersion agree on the sign, and span 0.38 eV, or 29% of r²SCAN+rVV10's value."}, {"quantity": "barrier, from the bound precursor to the saddle", "eV": {"r²SCAN+rVV10": 2.05, "HSE06-D3(BJ)": 2.01, "optB88-vdW": 1.94, "rev-vdW-DF2": 2.01, "ωB97M-V": 1.8}, "agreement": "The slab's 5 methods with dispersion span 0.25 eV, or 12% of r²SCAN+rVV10's value."}, {"quantity": "reaction energy with all the products on the surface, from the layer and the gas apart", "eV": {"r²SCAN+rVV10": 1.02, "HSE06-D3(BJ)": 0.88, "optB88-vdW": 0.72, "rev-vdW-DF2": 1.11, "ωB97M-V": 0.62}, "agreement": "The slab's 5 methods with dispersion agree on the sign, and span 0.49 eV, or 48% of r²SCAN+rVV10's value."}, {"quantity": "reaction energy with its last product in the gas, from the layer and the gas apart", "eV": {"r²SCAN+rVV10": 1.31, "HSE06-D3(BJ)": 1.21, "optB88-vdW": 1.07, "rev-vdW-DF2": 1.37, "ωB97M-V": 0.92}, "agreement": "The slab's 5 methods with dispersion agree on the sign, and span 0.45 eV, or 34% of r²SCAN+rVV10's value."}], "states": [{"state": "the reaction's top", "energy_eV": 1.31, "lengths_Å": {"Ru119–O106": 3.3, "Ru119–C130": 3.35}, "height_of_its_Ru_above_the_undisturbed_layer's_highest_heavy_atom_Å": -1.1, "bonded_neighbours_Å": {"O106": "C107 1.37, Si62 1.69", "Ru119": "C132 1.87, C134 1.90, C121 2.06, C123 2.12, C120 2.24, C122 2.29", "C130": "O131 1.13"}, "bader_charges_e": {"O106": -1.44, "Ru119": 0.81, "C130": 1.17}, "gap_eV": {"r²SCAN+rVV10": 1.93, "HSE06-D3(BJ)": 2.97}, "dipole_e_Å": 0.1}, {"state": "the products on the surface", "energy_eV": 1.02, "lengths_Å": {"Ru119–O106": 2.57, "Ru119–C130": 6.12}, "height_of_its_Ru_above_the_undisturbed_layer's_highest_heavy_atom_Å": -1.5, "bonded_neighbours_Å": {"O106": "C107 1.39, Si62 1.71", "Ru119": "C132 1.88, C134 1.88, C121 2.06, C123 2.13, C122 2.26, C120 2.27", "C130": "O131 1.13"}, "bader_charges_e": {"O106": -1.42, "Ru119": 0.85, "C130": 1.2}, "gap_eV": {"r²SCAN+rVV10": 2.9, "HSE06-D3(BJ)": 3.96}, "dipole_e_Å": 0.05}, {"state": "the surface without what leaves", "energy_eV": 1.31, "lengths_Å": {"Ru119–O106": 2.59}, "height_of_its_Ru_above_the_undisturbed_layer's_highest_heavy_atom_Å": -1.5, "bonded_neighbours_Å": {"O106": "C107 1.38, Si62 1.71", "Ru119": "C132 1.88, C134 1.88, C121 2.06, C123 2.13, C122 2.26, C120 2.26"}, "bader_charges_e": {"O106": -1.42, "Ru119": 0.85}, "gap_eV": {"r²SCAN+rVV10": 2.81, "HSE06-D3(BJ)": 3.87}, "dipole_e_Å": 0.08}]}], "not_searched": ["The clean face's reaction Ru(tmm)(CO)₃ → RuC₇H₆O₃(NH₂)*, with what it took from the face in brackets wasn't searched here."], "rates": {"celsius": [150, 250, 350], "gas_pressure_Pa": 10, "log10_collisions_with_a_site_per_second": [4.2, 4.2, 4.1], "the_whole_molecule": {"vibrations": "estimated", "entropy_of_adsorption_J_per_mol_K_at_250_C_and_1_bar": -184, "desorption": {"log10_prefactor_per_second_at_250_C": 17.6, "arrhenius_activation_energy_eV_at_250_C": {"r²SCAN+rVV10": 0.63, "rev-vdW-DF2": 0.54, "optB88-vdW": 0.82, "HSE06-D3(BJ)": 0.72, "ωB97M-V": 0.7}, "log10_rate_constant_per_second": {"r²SCAN+rVV10": [10.1, 11.5, 12.5], "rev-vdW-DF2": [11.1, 12.4, "at once"], "optB88-vdW": [7.8, 9.6, 10.9], "HSE06-D3(BJ)": [8.9, 10.6, 11.7], "ωB97M-V": [9.1, 10.8, 11.8], "spread": [3.3, 2.8, null]}}, "log10_share_of_sites_taken_if_it_did_not_react": {"r²SCAN+rVV10": [-5.8, -7.3, -8.3], "rev-vdW-DF2": [-6.9, -8.2, -9.0], "optB88-vdW": [-3.5, -5.5, -6.8], "HSE06-D3(BJ)": [-4.7, -6.4, -7.6], "ωB97M-V": [-4.9, -6.6, -7.7], "spread": [3.4, 2.7, 2.2]}}, "reactions": [{"equation": "Ru(tmm)(CO)₃ → Ru(tmm)(CO)₂* + CO"}, {"equation": "N–H* + Ru(tmm)(CO)₃ → N–Ru(CO)₃(tmm·H)*"}, {"equation": "[C₆H₅O]* + Ru(tmm)(CO)₃ → [C₆H₅O]Ru(tmm)(CO)₂* + CO, where the inhibitor's group is in square brackets", "vibrations": "estimated", "over_its_transition_state_from_the_bound_molecule": {"log10_prefactor_per_second_at_250_C": 13.4, "log10_rate_constant_per_second": {"r²SCAN+rVV10": [-10.7, -6.1, -3.0], "rev-vdW-DF2": [-10.2, -5.7, -2.6], "optB88-vdW": [-9.3, -5.0, -2.0], "HSE06-D3(BJ)": [-10.2, -5.7, -2.6], "ωB97M-V": [-7.7, -3.7, -0.9], "spread": [3.0, 2.4, 2.1]}}, "log10_rate_per_site_per_second_if_it_were_the_only_reaction": {"r²SCAN+rVV10": [-16.5, -13.4, -11.3], "rev-vdW-DF2": [-17.1, -13.9, -11.7], "optB88-vdW": [-12.9, -10.5, -8.8], "HSE06-D3(BJ)": [-14.9, -12.1, -10.2], "ωB97M-V": [-12.6, -10.3, -8.6], "spread": [4.5, 3.6, 3.1]}}]}}, "run_times": ["annealing of the layer with the learned potential PET-MAD and D3(BJ), 2 runs (118 to 131 atoms): 426 to 702 s each on 16 vCPUs (AMD EPYC, Intel Xeon).", "search for the precursor's poses on the layer with the learned potential PET-MAD and D3(BJ), 2 runs (135 to 148 atoms): 874 to 1,051 s each on 16 vCPUs (AMD EPYC).", "search for the precursor's reaction in the layer with the learned potential PET-MAD and D3(BJ), 6 runs (135 to 148 atoms): 1,913 to 4,137 s each on 16 vCPUs (AMD EPYC, Intel Xeon).", "r²SCAN+rVV10 relaxation of a molecule in the DFT code, with the learned potential PET-MAD choosing the steps, 2 runs (2 to 17 atoms): 14 to 42 s each on 8 vCPUs (AMD EPYC).", "r²SCAN+rVV10 single point of a molecule in the DFT code, with a search for lower electronic states, 2 runs (2 to 17 atoms): 18 to 45 s each on 8 vCPUs (AMD EPYC).", "r²SCAN+rVV10 relaxation, with the learned potential PET-MAD choosing the steps, 26 runs (118 to 148 atoms): 21 to 177 s each on 16 vCPUs (AMD EPYC, Intel Xeon).", "anneals by molecular dynamics, and relaxations with a learned potential, and not DFT, 10 runs (135 to 148 atoms): 126 to 183 s each on one shared H100.", "r²SCAN+rVV10 single point, with a search for lower electronic states, 20 runs (118 to 148 atoms): 68 to 326 s each on 16 vCPUs (AMD EPYC, Intel Xeon).", "r²SCAN+rVV10 search for a saddle in the DFT code, with the learned potential PET-MAD choosing the steps, 9 runs (135 to 148 atoms): 216 to 987 s each on 16 vCPUs (AMD EPYC, Intel Xeon).", "rev-vdW-DF2 single point, with a search for lower electronic states, 2 runs (118 to 131 atoms): 46 to 93 s each on 16 vCPUs (Intel Xeon).", "optB88-vdW single point, with a search for lower electronic states, 2 runs (118 to 131 atoms): 51 to 85 s each on 16 vCPUs (Intel Xeon).", "HSE06-D3(BJ) single point, with a search for lower electronic states, 2 runs (118 to 131 atoms): 152 to 194 s each on 16 vCPUs (AMD EPYC).", "ωB97M-V single point, with a search for lower electronic states, 2 runs (118 to 131 atoms): 604 to 1,393 s each on 16 vCPUs (Intel Xeon).", "rev-vdW-DF2 single point of a molecule in the DFT code, with a search for lower electronic states, 2 runs (2 to 17 atoms): 12 to 36 s each on 8 vCPUs (AMD EPYC).", "optB88-vdW single point of a molecule in the DFT code, with a search for lower electronic states, 2 runs (2 to 17 atoms): 10 to 38 s each on 8 vCPUs (AMD EPYC).", "HSE06-D3(BJ) single point of a molecule in the DFT code, with a search for lower electronic states (17 atoms): 16 s on one H200.", "ωB97M-V single point of a molecule in the DFT code, with a search for lower electronic states (17 atoms): 24 s on one H200.", "HSE06-D3(BJ) single point of a molecule in the DFT code, with a search for lower electronic states (2 atoms): 11 s on 8 vCPUs (AMD EPYC).", "ωB97M-V single point of a molecule in the DFT code, with a search for lower electronic states (2 atoms): 28 s on 8 vCPUs (AMD EPYC).", "rev-vdW-DF2 single points on 9 structures in the DFT code, with a search for lower electronic states, 2 runs (135 to 148 atoms): 664 to 891 s each on 16 vCPUs (Intel Xeon).", "optB88-vdW single points on 9 structures in the DFT code, with a search for lower electronic states, 2 runs (135 to 148 atoms): 500 to 937 s each on 16 vCPUs (AMD EPYC, Intel Xeon).", "HSE06-D3(BJ) single points on 9 structures in the DFT code, with a search for lower electronic states, 2 runs (135 to 148 atoms): 1,534 to 2,638 s each on 16 vCPUs (AMD EPYC, Intel Xeon).", "ωB97M-V single points on 9 structures in the DFT code, with a search for lower electronic states, 2 runs (135 to 148 atoms): 6,730 to 15,965 s each on 16 vCPUs (Intel Xeon)."]}